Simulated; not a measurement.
{"film": "amorphous Ga₂O₃", "defect": "an oxygen vacancy", "method": "Plane-wave PAW DFT in VASP 6.6.1, with the potentials In_d, Ga_d_GW, Zn, O and H, at 450 eV, in a periodic amorphous cell of about 72 metal atoms, made self-consistent at the one k-point (¼, ¼, ¼). Each run begins with a rough one in PBEsol, which in a charged cell gives a BRMIX warning, as it starts from neutral atoms. Every run is a single point at a structure that r²SCAN relaxed in our DFT code, in a cell that a learned potential had quenched. A defect's structure is a minimum from a search about one site. It needn't be the lowest there, nor its charge the stable one. The cell has one defect for about 100 O, and a uniform background cancels any charge. Its O are matched to the perfect film's by the least movement, which also names any vacant site, and a distance from the defect is from the nearest of that site and its H. r²SCAN and LAK are meta-GGAs, and HSE06 is a screened hybrid. A quadrupole coupling, as NMR sees it, is C_Q = eQV_zz/h, where V_zz is the largest principal value in size of the electric field gradient at the nucleus, with the atoms at rest and no spin. η is that tensor's asymmetry, from 0 to 1, and near 1 the sign of C_Q means little. Q is 2.85783 for ²H, −25.58 for ¹⁷O, 772 for ¹¹⁵In, 107 for ⁷¹Ga and 122 for ⁶⁷Zn, in mb (Pyykkö, Mol. Phys. 116, 1328, 2018), the last good to 8%. The cores are frozen, so their polarisation is left out. The atoms described are any H, any hydroxyl's O, the nearest metal to any H on metal and, where electrons are trapped, the nearby metal or pair of metals whose spheres gain most s electrons in r²SCAN. Beside an H, those must also match the metals that hold the electrons in our DFT code. If that leaves no O or no metal, the most changed one is added, which is that within 4 Å whose 1s level the defect moves most, up or down. In, Ga and Zn count as bonded to O within 2.65, 2.35 and 2.5 Å, and to H within 2.45, 2.2 and 2.25, and H to O within 1.3.", "film's_making": "The film is modelled by 8 cubic, periodic and stoichiometric cells of 180 atoms, with no surface and no hydrogen of their own. A learned potential cooled each from a melt, at 10 K/ps from 1,900 to 700 K, at no pressure. r²SCAN relaxed the cells to zero pressure, though a cube keeps a shear stress of about 1 GPa, and aged them: it put a vacancy (neutral, and +2) or a proton at each O, or a hydride beside each metal atom, relaxed, undid that and relaxed again, and kept any form that was over 0.04 eV lower with no O–O or metal–metal bond. A wider search can still find lower ones. A sputtered or ALD film isn't made so, and its structure may differ.", "known_errors": "Against PySCF's r²SCAN with all electrons in 11 small molecules, the gradients at In, Ga and Zn were on average 10 to 12% too small with the usual potentials, and 2 to 4% with semicore ones, which free the next s and p shells. With either they were about 4% too small at O, and 3% too large at H. In four cells of amorphous InGaZnO₄, semicore potentials raised In's by 10%, Ga's by 9% and Zn's by 4%. No value here is corrected for that. In five defects' cells with the usual potentials, a cutoff of 600 eV or four k-points moved an element's in r²SCAN by under 1% on average. No larger cell was tried, and no second code has repeated a film.", "lab_check": "Against seven measured couplings of Zn, Ga and O in crystalline oxides and hydroxides, r²SCAN's median miss was 20%, which misses our bar of 15%, LAK's 20% and HSE06's 18%. r²SCAN's were 20 to 26% too small at three Ga, 43% at the one Zn, and up to 17% too large at three O. With semicore potentials, which we tried afterwards, its median miss was 18%. We found none at In or H, or in a film.", "series": "Quadrupole couplings: oxygen vacancies in amorphous Ga₂O₃", "cell": {"name": "cell 5, site 116", "atoms_with_no_defect": "Ga72 O108", "side_Å": 12.87, "film's_density_g/cm³": 5.26}, "charge": "0", "metals_about_the_vacant_site_in_the_perfect_film": "Ga3", "atoms_within_4_Å_of_the_defect_or_described_below,_by_their_numbers_in_this_cell,_xyz_in_Å": "the vacant site: 0.00 0.00 0.00; O 132: 0.54 -1.17 1.45; O 72: -0.30 -1.27 -1.48; Ga 9: 0.69 0.24 -1.92; O 137: -1.65 1.01 0.72; Ga 25: -0.43 -2.05 0.16; Ga 0: -0.93 -0.10 2.13; O 147: 1.92 1.32 -1.09; O 124: -2.08 -1.51 0.92; O 90: 1.15 1.96 1.82; Ga 61: 2.54 1.37 0.69; Ga 3: -3.15 -0.07 0.11; O 172: -0.43 1.40 -2.84; Ga 31: 2.33 -1.93 1.38; O 160: 3.26 -0.26 1.03; O 117: 2.25 -2.68 -0.35; Ga 35: -1.98 2.81 1.08; O 114: 1.56 -0.84 -3.19; O 140: -3.22 -0.45 -1.69; O 177: -0.67 3.62 0.12; O 175: -0.49 -3.89 0.11", "about_this_form": ["Ga 35 gains under 0.2 e of Bader charge in our DFT code's r²SCAN, or a tenth of the two trapped electrons, so it isn't counted as sharing them."], "nuclei": [{"nucleus": "¹⁷O of atom 90", "is": "the most changed O within 4 Å", "neighbours_(and_how_many_O_each_metal_has)": "Ga at 1.88 Å (5 O), Ga at 1.89 Å (4 O), Ga at 1.95 Å (4 O)", "from_the_defect_Å": 2.91, "in_the_perfect_film": "Ga at 1.91 Å (5 O), Ga at 1.96 Å (4 O), Ga at 1.97 Å (5 O), Ga at 2.14 Å (4 O)", "moved_from_there_Å": 0.23, "in_the_perfect_film_in_r²SCAN": {"C_Q_MHz": 2.68, "η": 0.48}, "C_Q_MHz": {"r²SCAN": 4.51, "LAK": 4.32, "HSE06": 4.62}, "η": {"r²SCAN": 0.45, "LAK": 0.45, "HSE06": 0.45}}, {"nucleus": "⁷¹Ga of atom 0", "is": "a metal with a share of the trapped electrons", "neighbours": "O at 1.93, 1.94 and 2.18 Å; nearest metal Ga at 2.45 Å", "from_the_defect_Å": 2.33, "in_the_perfect_film": "O at 1.84, 1.88, 1.94, 1.97 and 2.25 Å; nearest metal Ga at 2.77 Å", "moved_from_there_Å": 1.01, "s_electrons_gained_in_r²SCAN": 0.17, "in_the_perfect_film_in_r²SCAN": {"C_Q_MHz": -21.5, "η": 0.45}, "C_Q_MHz": {"r²SCAN": 35.5, "LAK": 36.4, "HSE06": 36.4}, "η": {"r²SCAN": 0.72, "LAK": 0.77, "HSE06": 0.75}}, {"nucleus": "⁷¹Ga of atom 35", "is": "a metal that gains s electrons but holds little of the trapped ones", "neighbours": "O at 1.81, 1.85, 1.87 and 1.94 Å; nearest metal Ga at 2.77 Å", "from_the_defect_Å": 3.61, "in_the_perfect_film": "O at 1.83, 1.91, 1.94, 1.97 and 2.01 Å; nearest metal Ga at 2.83 Å", "moved_from_there_Å": 0.66, "s_electrons_gained_in_r²SCAN": 0.04, "in_the_perfect_film_in_r²SCAN": {"C_Q_MHz": -8.4, "η": 0.58}, "C_Q_MHz": {"r²SCAN": 21.5, "LAK": 21.4, "HSE06": 22.2}, "η": {"r²SCAN": 0.47, "LAK": 0.47, "HSE06": 0.48}}], "other_atoms_within_4_Å": {"columns": "the atom (and its neighbours), its distance from the defect in Å, C_Q in MHz in the perfect film in r²SCAN, the same here in r²SCAN, LAK and HSE06, and η here in r²SCAN", "rows": ["O 132 (Ga3) 1.94 5.16 5.68 5.28 5.93 0.55", "O 72 (Ga3, was Ga4) 1.97 2.64 4.93 4.69 5.06 0.60", "Ga 9 (4 O, was 5 O) 2.05 -19.0 -14.9 -14.9 -15.7 0.87", "O 137 (Ga3) 2.07 6.05 4.69 4.41 4.88 0.17", "Ga 25 (4 O, was 5 O) 2.10 14.3 16.6 16.7 17.0 0.25", "O 147 (Ga3) 2.57 6.21 7.12 6.71 7.30 0.26", "O 124 (Ga4, was Ga3) 2.73 4.76 -2.72 -2.58 -2.84 0.43", "Ga 61 (4 O) 2.97 16.3 -9.5 -9.5 -9.9 0.36", "Ga 3 (5 O, was 4 O) 3.15 27.6 14.7 14.7 15.1 0.77", "O 172 (Ga3) 3.19 5.87 5.51 5.15 5.69 0.43", "Ga 31 (5 O) 3.32 14.3 17.3 17.5 17.8 0.49", "O 160 (Ga3) 3.43 6.80 6.34 6.01 6.51 0.51", "O 117 (Ga2) 3.52 5.21 -6.00 -5.70 -6.21 0.84", "O 114 (Ga3) 3.65 5.03 4.58 4.23 4.78 0.56", "O 140 (Ga3) 3.66 5.49 5.60 5.21 5.81 0.44", "O 177 (Ga2) 3.69 5.75 5.59 5.19 5.80 0.10", "O 175 (Ga3) 3.92 6.40 5.98 5.68 6.11 0.27"]}, "run_times": ["r²SCAN ground state, with core levels and field gradients, in VASP, 2 runs (179 to 180 atoms): 431 to 764 s each on 16 vCPUs (AMD EPYC).", "LAK ground state, with core levels and field gradients, in VASP (179 atoms): 581 s on 16 vCPUs (Intel Xeon).", "HSE06 ground state, with core levels and field gradients, in VASP (179 atoms): 3,903 s on 16 vCPUs (AMD EPYC)."]}